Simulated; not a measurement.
{"formula": "Ti3GeC2", "space_group": "P6_3/mmc", "property": "relaxed structure and ground state", "method": {"name": "PBEsol", "program": "dft", "in_general": "The crystal is relaxed with density functional theory in a plane-wave PAW code, using PBEsol, a GGA functional, with spin. DFT starts from a learned potential's guess (PET-MAD or PET-OMat) where that lies near the starting structure, and from the starting structure too where the guess goes far. A few collinear magnetic orders are tried wherever a moment survives, and the relaxation keeps the starting symmetry unless such an order lowers it. All this is at 0 K, for perfectly ordered crystals, without zero-point energy, spin–orbit coupling, a Hubbard U or long-range dispersion forces."}, "values": {"volume_Å3_per_atom": 12.0, "density_g_per_cm3": 5.54, "formation_energy_eV_per_atom": -0.932, "band_gap_eV": 0.0, "magnetic_order": "none"}, "structure": {"cell": {"a": 3.064, "c": 17.706}, "sites": [["Ti", "2a", 0, 0, 0], ["Ti", "4f", "1/3", "2/3", 0.1326], ["Ge", "2b", 0, 0, 0.25], ["C", "4f", "1/3", "2/3", 0.5716]], "relaxed_in": "PBEsol", "starting_structure": "a calculated one from the Materials Project", "before_relaxation": {"space_group": "P6_3/mmc", "cell": {"a": 3.092, "c": 17.814}, "sites": [["Ti", "2a", 0, 0, 0], ["Ti", "4f", "1/3", "2/3", 0.133], ["Ge", "2b", 0, 0, 0.25], ["C", "4f", "1/3", "2/3", 0.572]]}}, "notes_on_the_results": {"notes": ["Relaxed Ti₃GeC₂: space group P6_3/mmc, 12 atoms in the primitive cell, 12.00 Å³ per atom, 5.54 g/cm³", "Neighbours: Ti1 has 6 C at 2.18 Å and 12 Ti (6 at 2.94 and 6 at 3.06 Å) [TiC₆ octahedron]. Ti2 has 3 C at 2.07 Å, 3 Ge at 2.73 Å and 9 Ti (3 at 2.94 and 6 at 3.06 Å). Ge has 6 Ti at 2.73 Å and 6 Ge at 3.06 Å [anticuboctahedron]. C has 6 Ti (3 at 2.07 and 3 at 2.18 Å) [CTi₆ octahedron, angles 88 to 95°].", "Formation energy: −0.932 eV per atom, from ω-Ti (space group P6/mmm; PBEsol puts this form 14 meV per atom lower than hcp Ti), Ge (space group Fd-3m) and graphite (space group P6_3/mmc).", "Magnetism: no moments. No lower state came from starting with parallel spins.", "Band gap (PBEsol): none, so it is a metal. The density of states at the Fermi level, averaged over about 0.1 eV, is 0.33 per eV per atom."]}, "run_times": {"this_calculation": ["PBEsol single point, 5 runs (12 atoms): from 5 s (288 k-points, light settings) to 9 s (768 k-points) on 4 vCPUs, summing to 39 s.", "PBEsol relaxation (12 atoms, 432 k-points, 5 steps): 10 s on 4 vCPUs (AMD EPYC).", "PBEsol single point with band energies (12 atoms, 507 k-points, bands at 153 k-points): 13 s on 4 vCPUs (Intel Xeon).", "Together these used 4.1 vCPU-minutes."]}}